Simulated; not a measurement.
{"series": "Hf0.5Zr0.5O2 with n Ce on cation sites, in a cell of 32 formula units, as a (001) film at 0% strain", "what_changes": "the number n", "about": "These values are gathered from the members' own records, and the series may have further members that aren't given here. A pair of members is compared in the methods that have both. The methods disagree on it if two put it in opposite orders, each by more than any stated margin, and it's otherwise too close to tell if one is within that margin. Signs are counted likewise. A percentage is null where the mean size is within the margin. Agreement between methods doesn't show that they're right.", "quantities": [{"quantity": "the monoclinic (P2₁/c) phase's energy over that of the polar phase in the film's named orientation, in meV per formula unit", "methods_and_checks": ["DFT, from structures that the learned potential PET-MAD proposed. Each semilocal functional has its own relaxations, and any other method is a single point on those of r²SCAN+rVV10. A film is a bulk cell, strained from its own composition's stress-free polar phase. This phase takes its lowest orientation on that plane in r²SCAN+rVV10, while the polar one that it's set against isn't turned. The other methods mostly keep that orientation, which needn't be their lowest. The nearest checks against measurements follow, for r²SCAN+rVV10. The tetragonal phase's energy over the monoclinic's at 0 K, against the heats of that change in hot HfO2 and ZrO2: 28% too high on 2 values (mark 30%); the change is 98% off. This missed our marks. Whether the dopants with which one lab found a high remanent polarisation (Y, La, Sr, Ba, Nd, Sm and Er) favour polar over monoclinic HfO2, at 6.25%, more than those with a low one (Al, Ga, In, Mg, Co and Ni): 42 of 42 pairs go the right way. This met our marks. The order within either group wasn't tested. Which way HfO2's phases move with more Y, Sr, Ba, Mg or Ce, against experiment: 5 of 6 go the right way. This met our marks. The wrong one is Mg's."], "members": [{"member": "n = 0 (Hf16Zr16O64)", "r²SCAN+rVV10": -34.3, "r²SCAN": -48.2, "PBEsol": -50.7, "LDA": -39.8, "HSE06": -55.8}, {"member": "n = 2 (Hf15Zr15Ce2O64)", "r²SCAN+rVV10": -19.1, "r²SCAN": -33.4, "PBEsol": -36.1, "LDA": -24.0, "HSE06": -42.3}, {"member": "n = 4 (Hf14Zr14Ce4O64)", "r²SCAN+rVV10": -4.7, "r²SCAN": -19.0, "PBEsol": -22.1, "LDA": -8.6, "HSE06": -29.4}], "agreement": {"margin": 2.0, "all methods": {"on_each_member's_sign": {"agree": 3, "disagree": 0}, "on_each_pair's_order": {"agree": 3, "disagree": 0}}, "r²SCAN against r²SCAN+rVV10": {"on_each_member's_sign": {"agree": 3, "disagree": 0}, "on_each_pair's_order": {"agree": 3, "disagree": 0}, "mean_difference": -14.2, "mean_absolute_difference_as_percent_of_the_mean_size": 73.1, "mean_absolute_difference_in_changes_between_members_as_percent_of_their_mean_size": 1.4}, "PBEsol against r²SCAN+rVV10": {"on_each_member's_sign": {"agree": 3, "disagree": 0}, "on_each_pair's_order": {"agree": 3, "disagree": 0}, "mean_difference": -16.9, "mean_absolute_difference_as_percent_of_the_mean_size": 87.4, "mean_absolute_difference_in_changes_between_members_as_percent_of_their_mean_size": 3.4}, "LDA against r²SCAN+rVV10": {"on_each_member's_sign": {"agree": 3, "disagree": 0}, "on_each_pair's_order": {"agree": 3, "disagree": 0}, "mean_difference": -4.77, "mean_absolute_difference_as_percent_of_the_mean_size": 24.6, "mean_absolute_difference_in_changes_between_members_as_percent_of_their_mean_size": 5.4}, "HSE06 against r²SCAN+rVV10": {"on_each_member's_sign": {"agree": 3, "disagree": 0}, "on_each_pair's_order": {"agree": 3, "disagree": 0}, "mean_difference": -23.1, "mean_absolute_difference_as_percent_of_the_mean_size": 119.4, "mean_absolute_difference_in_changes_between_members_as_percent_of_their_mean_size": 10.8}}}, {"quantity": "the tetragonal (P4₂/nmc) phase's energy over that of the polar phase in the film's named orientation, in meV per formula unit", "methods_and_checks": ["DFT, from structures that the learned potential PET-MAD proposed. Each semilocal functional has its own relaxations, and any other method is a single point on those of r²SCAN+rVV10. A film is a bulk cell, strained from its own composition's stress-free polar phase. This phase takes its lowest orientation on that plane in r²SCAN+rVV10, while the polar one that it's set against isn't turned. The other methods mostly keep that orientation, which needn't be their lowest. The nearest checks against measurements follow, for r²SCAN+rVV10. The tetragonal phase's energy over the monoclinic's at 0 K, against the heats of that change in hot HfO2 and ZrO2: 28% too high on 2 values (mark 30%); the change is 98% off. This missed our marks. Whether the dopants with which one lab found a high remanent polarisation (Y, La, Sr, Ba, Nd, Sm and Er) favour polar over monoclinic HfO2, at 6.25%, more than those with a low one (Al, Ga, In, Mg, Co and Ni): 42 of 42 pairs go the right way. This met our marks. The order within either group wasn't tested. Which way HfO2's phases move with more Y, Sr, Ba, Mg or Ce, against experiment: 5 of 6 go the right way. This met our marks. The wrong one is Mg's."], "members": [{"member": "n = 0 (Hf16Zr16O64)", "r²SCAN+rVV10": 58.8, "r²SCAN": 60.0, "PBEsol": 56.3, "LDA": 49.5, "HSE06": 58.5}, {"member": "n = 2 (Hf15Zr15Ce2O64)", "note": "Its own record lists a doubt. In r²SCAN, the tetragonal phase relaxed to a structure nearer to the monoclinic phase.", "r²SCAN+rVV10": 47.3, "PBEsol": 43.7, "LDA": 34.9, "HSE06": 47.8}, {"member": "n = 4 (Hf14Zr14Ce4O64)", "note": "Its own record lists a doubt. In r²SCAN, the tetragonal phase distorted past our own limits for counting it as that phase.", "r²SCAN+rVV10": 36.1, "PBEsol": 32.1, "LDA": 21.0, "HSE06": 38.3}], "agreement": {"margin": 2.0, "all methods": {"on_each_member's_sign": {"agree": 3, "disagree": 0}, "on_each_pair's_order": {"agree": 3, "disagree": 0}}, "PBEsol against r²SCAN+rVV10": {"on_each_member's_sign": {"agree": 3, "disagree": 0}, "on_each_pair's_order": {"agree": 3, "disagree": 0}, "mean_difference": -3.37, "mean_absolute_difference_as_percent_of_the_mean_size": 7.1, "mean_absolute_difference_in_changes_between_members_as_percent_of_their_mean_size": 6.6}, "LDA against r²SCAN+rVV10": {"on_each_member's_sign": {"agree": 3, "disagree": 0}, "on_each_pair's_order": {"agree": 3, "disagree": 0}, "mean_difference": -12.3, "mean_absolute_difference_as_percent_of_the_mean_size": 25.9, "mean_absolute_difference_in_changes_between_members_as_percent_of_their_mean_size": 25.6}, "HSE06 against r²SCAN+rVV10": {"on_each_member's_sign": {"agree": 3, "disagree": 0}, "on_each_pair's_order": {"agree": 3, "disagree": 0}, "mean_difference": 0.8, "mean_absolute_difference_as_percent_of_the_mean_size": 2.1, "mean_absolute_difference_in_changes_between_members_as_percent_of_their_mean_size": 11.0}}}, {"quantity": "the best-oriented polar phase's energy over that of the polar phase in the film's named orientation, in meV per formula unit", "methods_and_checks": ["DFT, from structures that the learned potential PET-MAD proposed. Each semilocal functional has its own relaxations, and any other method is a single point on those of r²SCAN+rVV10. A film is a bulk cell, strained from its own composition's stress-free polar phase. This phase takes its lowest orientation on that plane in r²SCAN+rVV10, while the polar one that it's set against isn't turned. The other methods mostly keep that orientation, which needn't be their lowest. The nearest checks against measurements follow, for r²SCAN+rVV10. The tetragonal phase's energy over the monoclinic's at 0 K, against the heats of that change in hot HfO2 and ZrO2: 28% too high on 2 values (mark 30%); the change is 98% off. This missed our marks. Whether the dopants with which one lab found a high remanent polarisation (Y, La, Sr, Ba, Nd, Sm and Er) favour polar over monoclinic HfO2, at 6.25%, more than those with a low one (Al, Ga, In, Mg, Co and Ni): 42 of 42 pairs go the right way. This met our marks. The order within either group wasn't tested. Which way HfO2's phases move with more Y, Sr, Ba, Mg or Ce, against experiment: 5 of 6 go the right way. This met our marks. The wrong one is Mg's."], "members": [{"member": "n = 0 (Hf16Zr16O64)", "r²SCAN+rVV10": 0.0, "r²SCAN": 0.0, "PBEsol": 0.0, "LDA": 0.0, "HSE06": 0.0}, {"member": "n = 2 (Hf15Zr15Ce2O64)", "r²SCAN+rVV10": 0.0, "r²SCAN": 0.0, "PBEsol": 0.0, "LDA": 0.0, "HSE06": 0.0}, {"member": "n = 4 (Hf14Zr14Ce4O64)", "r²SCAN+rVV10": 0.0, "r²SCAN": 0.0, "PBEsol": 0.0, "LDA": 0.0, "HSE06": 0.0}], "agreement": {"margin": 2.0, "all methods": {"on_each_member's_sign": {"agree": 0, "disagree": 0, "too_close_to_tell": 3}, "on_each_pair's_order": {"agree": 0, "disagree": 0, "too_close_to_tell": 3}}, "r²SCAN against r²SCAN+rVV10": {"on_each_member's_sign": {"agree": 0, "disagree": 0, "too_close_to_tell": 3}, "on_each_pair's_order": {"agree": 0, "disagree": 0, "too_close_to_tell": 3}, "mean_difference": 0.0, "mean_absolute_difference_as_percent_of_the_mean_size": null, "mean_absolute_difference_in_changes_between_members_as_percent_of_their_mean_size": null}, "PBEsol against r²SCAN+rVV10": {"on_each_member's_sign": {"agree": 0, "disagree": 0, "too_close_to_tell": 3}, "on_each_pair's_order": {"agree": 0, "disagree": 0, "too_close_to_tell": 3}, "mean_difference": 0.0, "mean_absolute_difference_as_percent_of_the_mean_size": null, "mean_absolute_difference_in_changes_between_members_as_percent_of_their_mean_size": null}, "LDA against r²SCAN+rVV10": {"on_each_member's_sign": {"agree": 0, "disagree": 0, "too_close_to_tell": 3}, "on_each_pair's_order": {"agree": 0, "disagree": 0, "too_close_to_tell": 3}, "mean_difference": 0.0, "mean_absolute_difference_as_percent_of_the_mean_size": null, "mean_absolute_difference_in_changes_between_members_as_percent_of_their_mean_size": null}, "HSE06 against r²SCAN+rVV10": {"on_each_member's_sign": {"agree": 0, "disagree": 0, "too_close_to_tell": 3}, "on_each_pair's_order": {"agree": 0, "disagree": 0, "too_close_to_tell": 3}, "mean_difference": 0.0, "mean_absolute_difference_as_percent_of_the_mean_size": null, "mean_absolute_difference_in_changes_between_members_as_percent_of_their_mean_size": null}}}, {"quantity": "the polar phase's gap, in eV", "methods_and_checks": ["DFT, from structures that the learned potential PET-MAD proposed. Each semilocal functional has its own relaxations, and any other method is a single point on those of r²SCAN+rVV10. A film is a bulk cell, strained from its own composition's stress-free polar phase. The gap counts a defect's level. The nearest checks against measurements follow. The HSE06 gap, against a film of Hf0.5Zr0.5O2: 6% too high on 1 value (mark 10%). This met our marks."], "members": [{"member": "n = 0 (Hf16Zr16O64)", "r²SCAN+rVV10": 4.58, "r²SCAN": 4.58, "PBEsol": 4.03, "LDA": 4.06, "HSE06": 5.72}, {"member": "n = 2 (Hf15Zr15Ce2O64)", "r²SCAN+rVV10": 2.38, "r²SCAN": 2.33, "PBEsol": 2.09, "LDA": 2.15, "HSE06": 3.99}, {"member": "n = 4 (Hf14Zr14Ce4O64)", "r²SCAN+rVV10": 2.3, "r²SCAN": 2.26, "PBEsol": 2.02, "LDA": 2.08, "HSE06": 3.88}], "agreement": {"margin": 0.03, "all methods": {"on_each_member's_sign": {"agree": 3, "disagree": 0}, "on_each_pair's_order": {"agree": 3, "disagree": 0}}, "r²SCAN against r²SCAN+rVV10": {"on_each_member's_sign": {"agree": 3, "disagree": 0}, "on_each_pair's_order": {"agree": 3, "disagree": 0}, "mean_difference": -0.03, "mean_absolute_difference_as_percent_of_the_mean_size": 1.0, "mean_absolute_difference_in_changes_between_members_as_percent_of_their_mean_size": 2.2}, "PBEsol against r²SCAN+rVV10": {"on_each_member's_sign": {"agree": 3, "disagree": 0}, "on_each_pair's_order": {"agree": 3, "disagree": 0}, "mean_difference": -0.373, "mean_absolute_difference_as_percent_of_the_mean_size": 12.1, "mean_absolute_difference_in_changes_between_members_as_percent_of_their_mean_size": 11.8}, "LDA against r²SCAN+rVV10": {"on_each_member's_sign": {"agree": 3, "disagree": 0}, "on_each_pair's_order": {"agree": 3, "disagree": 0}, "mean_difference": -0.323, "mean_absolute_difference_as_percent_of_the_mean_size": 10.5, "mean_absolute_difference_in_changes_between_members_as_percent_of_their_mean_size": 13.2}, "HSE06 against r²SCAN+rVV10": {"on_each_member's_sign": {"agree": 3, "disagree": 0}, "on_each_pair's_order": {"agree": 3, "disagree": 0}, "mean_difference": 1.44, "mean_absolute_difference_as_percent_of_the_mean_size": 46.8, "mean_absolute_difference_in_changes_between_members_as_percent_of_their_mean_size": 20.6}}}, {"quantity": "the barrier to uniform reversal by the tetragonal structure, in meV per formula unit", "methods_and_checks": ["DFT, from structures that the learned potential PET-MAD proposed. Each semilocal functional has its own relaxations, and any other method is a single point on those of r²SCAN+rVV10. A film is a bulk cell, strained from its own composition's stress-free polar phase. A barrier is its top over the starting state, so it leaves out the larger climb from any lower structure on the way. Barriers have no measured values. The nearest checks against measurements follow, for r²SCAN+rVV10. The steepest slope of a uniform reversal's energy against its polarisation, on the route where it's least, against the coercive fields along c of (111) HfO2 films with Ce, Y or Zr: 7.7 times as large on 5 values (mark 50%). This missed our marks. Films switch by nuclei and moving walls."], "members": [{"member": "n = 0 (Hf16Zr16O64)", "r²SCAN+rVV10": 64.5, "r²SCAN": 63.1, "PBEsol": 61.8, "LDA": 60.5, "HSE06": 61.9}, {"member": "n = 2 (Hf15Zr15Ce2O64)", "r²SCAN+rVV10": 53.1, "r²SCAN": 53.8, "PBEsol": 49.3, "LDA": 46.3, "HSE06": 50.8}, {"member": "n = 4 (Hf14Zr14Ce4O64)", "r²SCAN+rVV10": 42.3, "r²SCAN": 43.6, "PBEsol": 38.3, "LDA": 33.6, "HSE06": 41.2}], "agreement": {"margin": 2.0, "all methods": {"on_each_member's_sign": {"agree": 3, "disagree": 0}, "on_each_pair's_order": {"agree": 3, "disagree": 0}}, "r²SCAN against r²SCAN+rVV10": {"on_each_member's_sign": {"agree": 3, "disagree": 0}, "on_each_pair's_order": {"agree": 3, "disagree": 0}, "mean_difference": 0.2, "mean_absolute_difference_as_percent_of_the_mean_size": 2.1, "mean_absolute_difference_in_changes_between_members_as_percent_of_their_mean_size": 12.2}, "PBEsol against r²SCAN+rVV10": {"on_each_member's_sign": {"agree": 3, "disagree": 0}, "on_each_pair's_order": {"agree": 3, "disagree": 0}, "mean_difference": -3.5, "mean_absolute_difference_as_percent_of_the_mean_size": 6.6, "mean_absolute_difference_in_changes_between_members_as_percent_of_their_mean_size": 5.9}, "LDA against r²SCAN+rVV10": {"on_each_member's_sign": {"agree": 3, "disagree": 0}, "on_each_pair's_order": {"agree": 3, "disagree": 0}, "mean_difference": -6.5, "mean_absolute_difference_as_percent_of_the_mean_size": 12.2, "mean_absolute_difference_in_changes_between_members_as_percent_of_their_mean_size": 21.2}, "HSE06 against r²SCAN+rVV10": {"on_each_member's_sign": {"agree": 3, "disagree": 0}, "on_each_pair's_order": {"agree": 3, "disagree": 0}, "mean_difference": -2.0, "mean_absolute_difference_as_percent_of_the_mean_size": 3.8, "mean_absolute_difference_in_changes_between_members_as_percent_of_their_mean_size": 6.8}}}, {"quantity": "the barrier to uniform reversal across the cation planes, in meV per formula unit", "methods_and_checks": ["DFT, from structures that the learned potential PET-MAD proposed. Each semilocal functional has its own relaxations, and any other method is a single point on those of r²SCAN+rVV10. A film is a bulk cell, strained from its own composition's stress-free polar phase. A barrier is its top over the starting state, so it leaves out the larger climb from any lower structure on the way. Barriers have no measured values. The nearest checks against measurements follow, for r²SCAN+rVV10. The steepest slope of a uniform reversal's energy against its polarisation, on the route where it's least, against the coercive fields along c of (111) HfO2 films with Ce, Y or Zr: 7.7 times as large on 5 values (mark 50%). This missed our marks. Films switch by nuclei and moving walls."], "members": [{"member": "n = 0 (Hf16Zr16O64)", "r²SCAN+rVV10": 150.5, "r²SCAN": 164.5, "PBEsol": 154.6, "LDA": 150.6, "HSE06": 183.8}, {"member": "n = 2 (Hf15Zr15Ce2O64)", "r²SCAN+rVV10": 148.6, "r²SCAN": 162.1, "PBEsol": 152.4, "LDA": 148.3, "HSE06": 181.0}, {"member": "n = 4 (Hf14Zr14Ce4O64)", "r²SCAN+rVV10": 147.4, "r²SCAN": 160.4, "PBEsol": 151.5, "LDA": 149.2, "HSE06": 179.3}], "agreement": {"margin": 2.0, "all methods": {"on_each_member's_sign": {"agree": 3, "disagree": 0}, "on_each_pair's_order": {"agree": 0, "disagree": 0, "too_close_to_tell": 3}}, "r²SCAN against r²SCAN+rVV10": {"on_each_member's_sign": {"agree": 3, "disagree": 0}, "on_each_pair's_order": {"agree": 1, "disagree": 0, "too_close_to_tell": 2}, "mean_difference": 13.5, "mean_absolute_difference_as_percent_of_the_mean_size": 9.1, "mean_absolute_difference_in_changes_between_members_as_percent_of_their_mean_size": 32.3}, "PBEsol against r²SCAN+rVV10": {"on_each_member's_sign": {"agree": 3, "disagree": 0}, "on_each_pair's_order": {"agree": 1, "disagree": 0, "too_close_to_tell": 2}, "mean_difference": 4.0, "mean_absolute_difference_as_percent_of_the_mean_size": 2.7, "mean_absolute_difference_in_changes_between_members_as_percent_of_their_mean_size": 9.7}, "LDA against r²SCAN+rVV10": {"on_each_member's_sign": {"agree": 3, "disagree": 0}, "on_each_pair's_order": {"agree": 0, "disagree": 0, "too_close_to_tell": 3}, "mean_difference": 0.533, "mean_absolute_difference_as_percent_of_the_mean_size": 0.5, "mean_absolute_difference_in_changes_between_members_as_percent_of_their_mean_size": 67.7}, "HSE06 against r²SCAN+rVV10": {"on_each_member's_sign": {"agree": 3, "disagree": 0}, "on_each_pair's_order": {"agree": 1, "disagree": 0, "too_close_to_tell": 2}, "mean_difference": 32.5, "mean_absolute_difference_as_percent_of_the_mean_size": 21.9, "mean_absolute_difference_in_changes_between_members_as_percent_of_their_mean_size": 45.2}}}, {"quantity": "the barrier on the lowest free path found, in meV per formula unit", "methods_and_checks": ["DFT, from structures that the learned potential PET-MAD proposed. Each semilocal functional has its own relaxations, and any other method is a single point on those of r²SCAN+rVV10. A film is a bulk cell, strained from its own composition's stress-free polar phase. A barrier is its top over the starting state, so it leaves out the larger climb from any lower structure on the way. On a free path the rows of atoms needn't reverse in step, so its barrier depends on the cell's size. The main method is r²SCAN+rVV10. The other methods have only the saddle that is highest in the main one. Barriers have no measured values. The nearest checks against measurements follow, for r²SCAN+rVV10. The steepest slope of a uniform reversal's energy against its polarisation, on the route where it's least, against the coercive fields along c of (111) HfO2 films with Ce, Y or Zr: 7.7 times as large on 5 values (mark 50%). This missed our marks. Films switch by nuclei and moving walls."], "members": [{"member": "n = 0 (Hf16Zr16O64)", "r²SCAN+rVV10": 35.5, "r²SCAN": 36.3, "PBEsol": 32.4, "LDA": 34.7, "HSE06": 38.9}, {"member": "n = 2 (Hf15Zr15Ce2O64)", "r²SCAN+rVV10": 38.8, "r²SCAN": 39.8, "PBEsol": 36.2, "LDA": 38.6, "HSE06": 42.7}, {"member": "n = 4 (Hf14Zr14Ce4O64)", "r²SCAN+rVV10": 38.4, "r²SCAN": 37.0, "PBEsol": 34.5, "LDA": 28.1, "HSE06": 38.7}], "agreement": {"margin": 2.0, "all methods": {"on_each_member's_sign": {"agree": 3, "disagree": 0}, "on_each_pair's_order": {"agree": 1, "disagree": 1, "too_close_to_tell": 1}}, "r²SCAN against r²SCAN+rVV10": {"on_each_member's_sign": {"agree": 3, "disagree": 0}, "on_each_pair's_order": {"agree": 1, "disagree": 0, "too_close_to_tell": 2}, "mean_difference": 0.133, "mean_absolute_difference_as_percent_of_the_mean_size": 2.8, "mean_absolute_difference_in_changes_between_members_as_percent_of_their_mean_size": 72.7}, "PBEsol against r²SCAN+rVV10": {"on_each_member's_sign": {"agree": 3, "disagree": 0}, "on_each_pair's_order": {"agree": 2, "disagree": 0, "too_close_to_tell": 1}, "mean_difference": -3.2, "mean_absolute_difference_as_percent_of_the_mean_size": 8.5, "mean_absolute_difference_in_changes_between_members_as_percent_of_their_mean_size": 39.4}, "LDA against r²SCAN+rVV10": {"on_each_member's_sign": {"agree": 3, "disagree": 0}, "on_each_pair's_order": {"agree": 1, "disagree": 1, "too_close_to_tell": 1}, "mean_difference": -3.77, "mean_absolute_difference_as_percent_of_the_mean_size": 10.0, "mean_absolute_difference_in_changes_between_members_as_percent_of_their_mean_size": 306.1}, "HSE06 against r²SCAN+rVV10": {"on_each_member's_sign": {"agree": 3, "disagree": 0}, "on_each_pair's_order": {"agree": 1, "disagree": 0, "too_close_to_tell": 2}, "mean_difference": 2.53, "mean_absolute_difference_as_percent_of_the_mean_size": 6.7, "mean_absolute_difference_in_changes_between_members_as_percent_of_their_mean_size": 109.1}}}, {"quantity": "the polarisation that reverses by the tetragonal structure, in μC/cm²", "methods_and_checks": ["DFT, from structures that the learned potential PET-MAD proposed. Each semilocal functional has its own relaxations, and any other method is a single point on those of r²SCAN+rVV10. A film is a bulk cell, strained from its own composition's stress-free polar phase. The nearest checks against measurements follow, for r²SCAN+rVV10. The polarisation by the tetragonal route, against spontaneous ones inferred from Y-doped HfO2 films: 12% off on 3 values (mark 20%). This met our marks. That polarisation, against √3 times the remanent one of (111) HfO2 films with Ce, Y or Zr: 2.1 times as large on 5 values (mark 20%); the changes are 46% off; 2 of 2 go the right way. This missed our marks. A remanent value counts only the part of a film that is polar and switches."], "members": [{"member": "n = 0 (Hf16Zr16O64)", "r²SCAN+rVV10": 53.8, "r²SCAN": 52.0, "PBEsol": 54.5, "LDA": 56.6}, {"member": "n = 2 (Hf15Zr15Ce2O64)", "r²SCAN+rVV10": 51.3, "r²SCAN": 49.2, "PBEsol": 51.6, "LDA": 53.5}, {"member": "n = 4 (Hf14Zr14Ce4O64)", "r²SCAN+rVV10": 48.2, "r²SCAN": 46.2, "PBEsol": 48.3, "LDA": 49.8}], "agreement": {"margin": 0.3, "all methods": {"on_each_member's_sign": {"agree": 3, "disagree": 0}, "on_each_pair's_order": {"agree": 3, "disagree": 0}}, "r²SCAN against r²SCAN+rVV10": {"on_each_member's_sign": {"agree": 3, "disagree": 0}, "on_each_pair's_order": {"agree": 3, "disagree": 0}, "mean_difference": -1.97, "mean_absolute_difference_as_percent_of_the_mean_size": 3.8, "mean_absolute_difference_in_changes_between_members_as_percent_of_their_mean_size": 5.4}, "PBEsol against r²SCAN+rVV10": {"on_each_member's_sign": {"agree": 3, "disagree": 0}, "on_each_pair's_order": {"agree": 3, "disagree": 0}, "mean_difference": 0.367, "mean_absolute_difference_as_percent_of_the_mean_size": 0.7, "mean_absolute_difference_in_changes_between_members_as_percent_of_their_mean_size": 10.7}, "LDA against r²SCAN+rVV10": {"on_each_member's_sign": {"agree": 3, "disagree": 0}, "on_each_pair's_order": {"agree": 3, "disagree": 0}, "mean_difference": 2.2, "mean_absolute_difference_as_percent_of_the_mean_size": 4.3, "mean_absolute_difference_in_changes_between_members_as_percent_of_their_mean_size": 21.4}}}, {"quantity": "the polarisation that reverses across the cation planes, in μC/cm²", "methods_and_checks": ["DFT, from structures that the learned potential PET-MAD proposed. Each semilocal functional has its own relaxations, and any other method is a single point on those of r²SCAN+rVV10. A film is a bulk cell, strained from its own composition's stress-free polar phase. The nearest checks against measurements follow, for r²SCAN+rVV10. The polarisation by the tetragonal route, against spontaneous ones inferred from Y-doped HfO2 films: 12% off on 3 values (mark 20%). This met our marks. That polarisation, against √3 times the remanent one of (111) HfO2 films with Ce, Y or Zr: 2.1 times as large on 5 values (mark 20%); the changes are 46% off; 2 of 2 go the right way. This missed our marks. A remanent value counts only the part of a film that is polar and switches."], "members": [{"member": "n = 0 (Hf16Zr16O64)", "r²SCAN+rVV10": 67.3, "r²SCAN": 68.5, "PBEsol": 66.9, "LDA": 66.8}, {"member": "n = 2 (Hf15Zr15Ce2O64)", "r²SCAN+rVV10": 68.7, "r²SCAN": 70.2, "PBEsol": 68.8, "LDA": 68.8}, {"member": "n = 4 (Hf14Zr14Ce4O64)", "r²SCAN+rVV10": 71.0, "r²SCAN": 72.4, "PBEsol": 71.4, "LDA": 71.8}], "agreement": {"margin": 0.3, "all methods": {"on_each_member's_sign": {"agree": 3, "disagree": 0}, "on_each_pair's_order": {"agree": 3, "disagree": 0}}, "r²SCAN against r²SCAN+rVV10": {"on_each_member's_sign": {"agree": 3, "disagree": 0}, "on_each_pair's_order": {"agree": 3, "disagree": 0}, "mean_difference": 1.37, "mean_absolute_difference_as_percent_of_the_mean_size": 2.0, "mean_absolute_difference_in_changes_between_members_as_percent_of_their_mean_size": 8.1}, "PBEsol against r²SCAN+rVV10": {"on_each_member's_sign": {"agree": 3, "disagree": 0}, "on_each_pair's_order": {"agree": 3, "disagree": 0}, "mean_difference": 0.0333, "mean_absolute_difference_as_percent_of_the_mean_size": 0.4, "mean_absolute_difference_in_changes_between_members_as_percent_of_their_mean_size": 21.6}, "LDA against r²SCAN+rVV10": {"on_each_member's_sign": {"agree": 3, "disagree": 0}, "on_each_pair's_order": {"agree": 3, "disagree": 0}, "mean_difference": 0.133, "mean_absolute_difference_as_percent_of_the_mean_size": 0.7, "mean_absolute_difference_in_changes_between_members_as_percent_of_their_mean_size": 35.1}}}]}